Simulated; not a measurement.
{"step": "AlF2I* → AlFI* + F*", "face": "IrAl(110)", "about": "Part of a network of reactions for the thermal atomic layer deposition of IrAl on itself. The slab was cut from the crystal at rev-vdW-DF2's lattice (a = 3.006 Å), and is 6.5 Å thick, with its lowest 50% of atoms held and Al and Ir outermost. In rev-vdW-DF2 it had the lowest surface energy, by only 1 to 3%, of 8 endings of 5 low-index faces that aren't polar, each in its smallest cell, at chemical potentials midway between those of the film's equilibria with its two neighbouring solids. In rev-vdW-DF2's tests of this slab with Cl, CO and an adatom, a finer k-mesh than the energies' moved an energy of adsorption by up to 0.04 eV (2.2%), a wider cell (where the site was the same) by 0.02 eV (1.0%), and more held layers by 0.08 eV (4.1%), where the percentages are of those energies' mean size.", "method": "Plane-wave PAW DFT in our DFT code. rev-vdW-DF2 made the structures and vibrations, from starts that learned potentials proposed, and r²SCAN+rVV10, optB88-vdW and RPBE are single points on those structures. optB88-vdW is close kin to rev-vdW-DF2, so their agreement shows little, and RPBE has no dispersion, so it binds large fragments too weakly. A star marks what is adsorbed. Each fragment is alone in its cell on a clean face, where a film that grows is crowded and rough. Energies are electronic, with no zero-point energy unless they say so. The slab is Al32Ir32, with its lowest 32 atoms held, in a cell of 1.02 nm² by 25 Å, with a dipole correction. Its k-mesh is 2×2 shifted for structures and 3×3 for energies, which are extrapolated from a Gaussian smearing of 0.2 eV. Each energy had a search for lower electronic states. rev-vdW-DF2's also tested for a magnet, and the other methods have spin only where it found one. Wavenumbers are with the slab held still, so by the reduced mass the stretch of a bond to one of its atoms is too low, by up to about half where that atom is much the lighter. Reactants and products are each at their lowest found, and apart, from runs that aren't among those timed here. Free molecules and solids were relaxed in rev-vdW-DF2 too, in cells and meshes of their own, and each method has one cutoff for them and the slab. Atoms count as bonded within 1.22 times the sum of their covalent radii plus 0.1 Å, and hollows of different stacking aren't told apart.", "search": "The learned potential PET-MAD began 18 scans and 40 guesses with the bonds half made, and refined the lowest, which it also tried at 24 other places. Another learned potential climbed from 32 copies of the lowest tops. DFT tried 3 of the lowest paths, and a lower one may exist. Moves between sites and conformers are taken to be faster than the step. One calculator jumped between all these structures, which is the likely cause of any warning on its trajectory's energy.", "known_errors": ["Against 15 barriers of small molecules on Ru, Rh, Ir and NiAl, derived from measurements (three are those of functionals that match molecular beams, one of them RPBE), the mean absolute error was 0.41 eV (46% of the mean size) in rev-vdW-DF2, 0.50 (55%) in r²SCAN+rVV10, 0.35 (39%) in optB88-vdW and 0.16 (18%) in RPBE. On average rev-vdW-DF2 put the 7 from the gas 0.56 eV (77%) too low, the 5 splittings on the surface 0.29 eV (31%) too low and the 3 recombinations 0.28 eV (22%) too high. In rev-vdW-DF2, 29 differences between them of over 0.2 eV (0.87 on average) were 58% off, and 86% had the right sign. So rev-vdW-DF2 missed our pass mark (0.2 eV and 25%, with differences under 50% off and 85% right in sign). RPBE met it. Trends between faces are barely tested. No measured case had a halogen, a precursor or a large ligand, or was on Mo or a silicide.", "In all 26 whole reactions that were checked against tabulated enthalpies (of metal halides, carbonyls and RuO₄), all four methods put the way from the gaseous precursor to the film too far uphill, by a mean 1.6 to 1.9 eV a molecule (47% to 57% of the mean size). Their spread doesn't show this error, and how it's shared among the steps is unknown.", "A random 162 steps were searched again on PET-MAD alone, about three times as hard and from another seed. In rev-vdW-DF2 its top was over 0.1 eV lower (about 14% of a typical barrier) in 24, and that much higher in 11. Only 10 of the lower ones were converged saddles that lead to the products, and those were at most 0.5 eV lower.", "As a test of the program alone, VASP made r²SCAN+rVV10 single points on the same structures for 1099 steps of smaller fragments without spin. Its barriers differed from our DFT code's by a mean 0.004 eV (0.6% of their mean size), and by at most 0.03."], "outcome": "The top is a saddle that was converged on DFT's forces, with a negative curvature along its mode. DFT relaxations from its two sides gave the structures before and after it. Those could stop at 0.05 eV/Å, so either may be a shelf and no true minimum.", "top_above_the_reactants_eV": {"rev-vdW-DF2": 1.12, "r²SCAN+rVV10": 1.26, "optB88-vdW": 1.01, "RPBE": 0.95, "range": "0.31 eV, 29% of their mean size (0.25 eV without RPBE)"}, "top_above_the_free_molecule_eV": {"rev-vdW-DF2": -1.51, "r²SCAN+rVV10": -1.69, "optB88-vdW": -1.62, "RPBE": -0.76, "range": "0.93 eV, 67% of their mean size (0.18 eV without RPBE)", "signs": "agree"}, "reaction_energy_eV": {"rev-vdW-DF2": 0.95, "r²SCAN+rVV10": 1.09, "optB88-vdW": 0.93, "RPBE": 0.83, "range": "0.26 eV, 27% of their mean size (0.16 eV without RPBE)", "signs": "agree"}, "rates": {"about": "By transition-state theory, at kT/h over the highest in free energy of the top and the two sides, with no tunnelling, diffusion or count of equivalent paths. Where two fragments meet, a constant is per site, and is to be multiplied by both coverages. The adsorbate's atoms vibrate harmonically on a rigid slab, with imaginary modes and those under 50 cm⁻¹ raised to that, which understates the entropy of what is loosely bound.", "°C": [200, 300, 400], "forward": {"rev-vdW-DF2_zero_point_change_to_the_top_eV": -0.02, "rev-vdW-DF2_prefactor_over_the_top_at_300_°C_per_s": "4.1e+12", "log10_rate_constant_per_s": {"rev-vdW-DF2": [0.9, 2.9, 4.4], "r²SCAN+rVV10": [-0.7, 1.7, 3.3], "optB88-vdW": [2.0, 3.8, 5.2], "RPBE": [2.7, 4.4, 5.7], "range": [3.4, 2.7, 2.4], "range_without_RPBE": [2.7, 2.1, 1.9]}}, "backward": {"rev-vdW-DF2_zero_point_change_to_the_top_eV": 0.0, "rev-vdW-DF2_prefactor_over_the_top_at_300_°C_per_s": "4.9e+11", "log10_rate_constant_per_s": {"rev-vdW-DF2": [9.8, 10.1, 10.4], "r²SCAN+rVV10": [9.8, 10.1, 10.3], "optB88-vdW": [10.8, 10.9, 11.1], "RPBE": [10.4, 10.7, 10.8], "range": [1.0, 0.8, 0.8], "range_without_RPBE": [1.0, 0.8, 0.8]}}, "from_the_gas": {"about": "Of an ideal gas that is trapped at every collision, and then either leaves or takes this step, on 15 sites a nm².", "collisions_per_site_and_s_at_10_Pa": [5800.0, 5300.0, 4900.0], "log10_chance_per_collision": {"rev-vdW-DF2": [0.0, 0.0, 0.0], "r²SCAN+rVV10": [0.0, 0.0, 0.0], "optB88-vdW": [0.0, 0.0, 0.0], "RPBE": [0.0, 0.0, -0.1], "range": [0.0, 0.0, 0.1], "range_without_RPBE": [0.0, 0.0, 0.0]}}}, "in_rev-vdW-DF2": {"apart": {"AlF2I*": "Al to 1 Al and 1 Ir; F to 1 Al; I to 1 Ir", "AlFI*": "Al to 2 Al and 1 Ir; I to 1 Ir", "F*": "F to 1 Al"}, "along_the_path": {"before": {"eV_against_the_top_on_the_structures_mesh": -0.69, "parting_Al1–F3_Å": 1.81, "bonded": "Al to 2 Al and 1 Ir; F to 1 Al (×2)"}, "top": {"eV_against_the_top_on_the_structures_mesh": 0.0, "parting_Al1–F3_Å": 2.94, "bonded": "Al to 1 Al and 2 Ir; F to 1 Al (×2)"}, "after": {"eV_against_the_top_on_the_structures_mesh": -0.07, "parting_Al1–F3_Å": 3.75, "bonded": "Al to 2 Al and 2 Ir; F to 1 Al (×2)"}}, "at_the_top": {"bonds_to_the_slab_Å": {"Al1–Ir(s)": [2.4, 2.96], "Al1–Al(s)": [2.74], "F2–Al(s)": [1.95], "F3–Al(s)": [1.71]}, "own_bonds_Å": {"Al1–F2": 1.78, "Al1–I4": 2.47}, "bader_charge_e": -0.43, "bader_charges_e": {"Al1": 2.08, "F2": -0.95, "F3": -0.89, "I4": -0.68}, "work_function_eV": {"clean": 5.22, "with_it": 5.74}, "d_band_centre_of_the_bonded_atoms_when_clean_eV": -1.69, "largest_move_of_a_slab_atom_Å": 0.51, "wavenumbers_cm-1": "102i 22 25 92 100 113 169 199 279 445 538 563", "structure_Å": "Al1 0.00 0.00 1.95; F2 -1.05 1.44 2.05; F3 -2.78 -0.90 2.21; I4 1.18 -0.54 4.06; Al(s) -1.30 1.58 0.12; Ir(s) 1.38 1.48 -0.21; Ir(s) -0.35 -0.95 -0.23; Al(s) -2.92 -0.97 0.51"}}, "notes": ["No barrier was sought between the gas and its adsorbed state."], "doubts": ["Some of these results are doubtful; see the notes after them."], "notes_on_the_results": {"doubts": ["AlF2I* has a pose 0.24 eV lower in rev-vdW-DF2 that counts as broken, though its Al–I distance is only 3.50 Å, so its energy depends on where a bond is taken to end."]}, "run_times": ["a search for a fragment's poses with the learned potential PET-MAD (68 atoms): 674 s on 16 vCPUs (Intel Xeon).", "a search for a step's saddles with the learned potential PET-MAD (68 atoms): 900 s on 16 vCPUs (AMD EPYC).", "rev-vdW-DF2 search for a saddle and its ends in our DFT code, with the learned potential PET-MAD choosing the steps (68 atoms): 1,403 s on 16 vCPUs (AMD EPYC).", "rev-vdW-DF2 relaxation of a slab in our DFT code (64 atoms): 18 s on 16 vCPUs (AMD EPYC).", "rev-vdW-DF2 single point on a slab in our DFT code, with a search for lower electronic states, 3 runs (64 to 68 atoms): 13 to 160 s each on 16 vCPUs (AMD EPYC).", "r²SCAN+rVV10 single point on a slab in our DFT code, with a search for lower electronic states, 2 runs (64 to 68 atoms): 79 to 325 s each on 16 vCPUs (AMD EPYC, Intel Xeon).", "optB88-vdW single point on a slab in our DFT code, with a search for lower electronic states, 2 runs (64 to 68 atoms): 30 to 40 s each on 16 vCPUs (AMD EPYC).", "RPBE single point on a slab in our DFT code, with a search for lower electronic states, 2 runs (64 to 68 atoms): 19 to 25 s each on 16 vCPUs (AMD EPYC).", "searches for saddles and their ends with a learned potential, and not DFT (68 atoms): 7 s on one shared H100.", "rev-vdW-DF2 force constants of an adsorbate by finite differences in our DFT code (68 atoms): 694 s on 16 vCPUs (Intel Xeon)."]}